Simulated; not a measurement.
{"formula": "SrVO2(PO4)", "space_group": "P2_1/c", "property": "Seebeck coefficient against doping and temperature", "of": {"carriers": "holes"}, "method": {"name": "Boltzmann equation at a constant relaxation time, on HSE06's bands with spin–orbit coupling, as our own script fitted them to its levels and r²SCAN's", "program": "The DFT code and BoltzTraP2 26.3.1", "known_error": "In our only tests with gaps over 1 eV in r²SCAN, on three oxides and TiCoSb, whose gaps reach 2.2 eV, it fell short of all 14 measured coefficients, typically by a third. Our checks add no k-points between the lines that a note describes, so a value can occasionally be off by several times what they show, above all where many bands cross near an edge, as in a supercell."}, "notes": ["Each mass is that of one parabolic band with as many holes and the same conductivity or Seebeck coefficient.", "The values without an axis are for grains of all orientations side by side. In so low a symmetry the axes are the conductivity's principal ones, which are found anew at each doping and temperature.", "While one sign of carrier conducts, the coefficient depends on how the relaxation time changes with energy, and not on its length. The second set of values has scattering in proportion to the density of states, which in doped crystals missed measurements by more, nearly always falling short, and sometimes had the wrong sign.", "Doping only moves the Fermi level in the static crystal's bands, which is crude at 10²¹ per cm³. Phonon drag and polarons are left out, and whether the crystal can be so doped or so heated isn't calculated.", "The remaining notes are on the crystal's structure and ground state.", "In our tests on thirteen oxides of pentavalent V, the gap in r²SCAN was from 13% narrower than the measured one to 30% wider, and more often wider."], "caution": "Some of these results are doubtful; see the notes after them.", "structure": {"cell": {"a": 5.492, "b": 9.799, "c": 8.493, "beta": 91.08}, "sites": [["Sr", "4e", 0.1468, 0.1875, 0.425], ["V", "4e", 0.338, 0.59, 0.4116], ["P", "4e", 0.3362, 0.608, 0.7851], ["O", "4e", 0.0819, 0.6349, 0.3293], ["O", "4e", 0.1185, 0.5781, 0.8851], ["O", "4e", 0.257, 0.6617, 0.6182], ["O", "4e", 0.3106, 0.0735, 0.9672], ["O", "4e", 0.4739, 0.0311, 0.2702], ["O", "4e", 0.4924, 0.2169, 0.6411]], "relaxed_in": "r²SCAN", "starting_structure": "a measured one from the Crystallography Open Database"}, "values": {"net_doping_per_cm3": [1e+18, 1e+19, 1e+20, 1e+21], "seebeck_coefficient_microvolt_per_K": {"300 K": [674, 476, 281, 110], "600 K": [764, 565, 368, 178], "900 K": [812, 614, 416, 221]}, "seebeck_coefficient_with_scattering_by_density_of_states_microvolt_per_K": {"300 K": [611, 413, 218, 45], "600 K": [703, 505, 307, 118], "900 K": [760, 561, 363, 170]}, "seebeck_coefficient_by_axis_microvolt_per_K": {"best conducting": {"300 K": [673, 474, 279, 103], "600 K": [759, 561, 364, 174], "900 K": [805, 607, 409, 214]}, "second": {"300 K": [682, 485, 291, 128], "600 K": [774, 576, 378, 186], "900 K": [814, 616, 418, 221]}, "third": {"300 K": [null, null, null, null], "600 K": [null, null, null, null], "900 K": [null, null, null, null]}}, "conductivity_over_relaxation_time_1e18_per_ohm_m_s": {"300 K": [0.0054, 0.054, 0.53, 4.0], "600 K": [0.0032, 0.032, 0.31, 2.7], "900 K": [0.0021, 0.021, 0.21, 1.9]}, "conductivity_over_relaxation_time_by_axis_1e18_per_ohm_m_s": {"best conducting": {"300 K": [0.0092, 0.092, 0.89, 6.7], "600 K": [0.0052, 0.052, 0.51, 4.3], "900 K": [0.0034, 0.034, 0.34, 3.0]}, "second": {"300 K": [0.0041, 0.041, 0.4, 3.2], "600 K": [0.0026, 0.026, 0.26, 2.3], "900 K": [0.0018, 0.018, 0.18, 1.7]}, "third": {"300 K": [null, null, null, null], "600 K": [null, null, null, null], "900 K": [null, null, null, null]}}, "fermi_level_below_the_valence_band_top_eV": {"300 K": [-0.14, -0.08, -0.02, 0.06], "600 K": [-0.35, -0.24, -0.12, 0.02], "900 K": [-0.59, -0.41, -0.23, -0.05]}, "conductivity_mass_in_electron_masses": {"300 K": [5.2, 5.2, 5.4, 7.0], "600 K": [8.9, 8.9, 9.1, 11], "900 K": [13, 13, 13, 15]}, "seebeck_mass_in_electron_masses": {"300 K": [4.0, 4.1, 4.1, 4.0], "600 K": [4.1, 4.1, 4.0, 3.9], "900 K": [3.9, 3.9, 3.9, 3.8]}, "highest_power_factor_over_relaxation_time_1e10_W_per_m_K2_s": {"300 K": 5.7, "600 K": 8.4, "900 K": 9.4}, "doping_at_that_power_factor_per_cm3": {"300 K": 4e+20, "600 K": 9e+20, "900 K": 1e+21}, "seebeck_coefficient_at_that_power_factor_microvolt_per_K": {"300 K": 167, "600 K": 184, "900 K": 221}, "gap_of_these_bands_eV": 4.07}, "ground_state": {"method": "r²SCAN", "program": "dft", "energy_above_hull_meV_per_atom": 0, "magnetic_order": "none"}, "notes_on_the_results": {"notes": ["The holes are so heavy that they may hop rather than move in bands, which the calculation assumes.", "The bands are r²SCAN's, corrected by a fit to HSE06's own levels at 36 k-points. Near the edges the fit misses a point that is left out of it by about 4 meV, on average.", "The bands have a gap of 4.07 eV, against a gap of 2.79 eV in r²SCAN with spin–orbit coupling.", "Within 0.3 eV of their top, the valence bands have maxima at Γ (one valley), at the zone-boundary point k = (0, 0.5, 0) (one valley, 0.07 eV lower), at the zone-boundary point k = (0, 0.5, 0.5) (one valley, shared by 2 bands, 0.19 eV lower) and at Γ (one valley, 0.29 eV lower). Here k is in the reciprocal axes of the conventional cell. Valleys with a barrier of under 15 meV between them count as one. Where two bands cross, the interpolation can make the crossing look like a valley.", "The sums count the calculated bands' states within 1.2 eV of the band edges, with BoltzTraP2's limit on the Fermi function's argument (fd._FD_XMAX) set to 60. For the second set, our script finds the mean squared velocity at each energy in bins of 0.005 meV, on up to eight randomly shifted k-meshes.", "BoltzTraP2 interpolated the bands from 112 k-points that symmetry leaves distinct, and misses further points near the edges by about 2 meV. The crystal's lattice planes lie up to 9.8 Å apart, so each k-point near a band edge was put on a line of 12 across the zone, at right angles to those planes. As a check, the sums were repeated with lines of half as many, and with a Fourier series that is smoother from one line to the next, each time with other random shifts. That changes the given tables of Seebeck coefficients and conductivities by 3% or less, with a coefficient's size taken as at least 86 μV/K and at most 500. Any that it changes by over 5%, or doesn't give, is null, as is an axis's coefficient wherever its conductivity is. So is any mass or power factor that rests on one, or itself changes by over 10%, or whose best doping isn't settled.", "The highest power factor is sought among the dopings of 10¹⁷ to 10²¹ per cm³ that give the coefficient the carriers' own sign, and leave the Fermi level within 0.5 eV of the gap. At 900 K it is still rising at one of those limits."]}, "run_times": {"this_property": ["r²SCAN+SOC single point with band energies, 4 runs (36 atoms, 24 k-points): from 23 s (bands at 4 k-points) to 77 s (bands at 45 k-points) on 16 vCPUs (AMD EPYC), summing to 3.0 min.", "Gaussian-process model of a hybrid's correction to the bands, 3 runs: 1 to 2 s each on 4 vCPUs (AMD EPYC), summing to 4 s.", "HSE06+SOC single point with band energies, 5 runs (36 atoms, 12 k-points, bands at 6 k-points, light settings): 1.9 to 2.3 min each on 32 vCPUs (AMD EPYC), summing to 10 min.", "r²SCAN+SOC single point with band energies, 2 runs (36 atoms, 24 k-points, bands at 43 k-points): 2.3 to 3.3 min each on 16 vCPUs (Intel Xeon).", "BoltzTraP2, band interpolation and Boltzmann transport, 3 runs (36 atoms, 28 bands): from 23 s to 28 s (both of those: 112 irreducible k-points) on 4 vCPUs (AMD EPYC), summing to 79 s.", "BoltzTraP2, band interpolation and search for valleys (36 atoms, 28 bands, 32 irreducible k-points): 2 s on 4 vCPUs (AMD EPYC).", "Together these used 7.8 vCPU-hours."]}}